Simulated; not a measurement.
{"formula": "Sr3PdAs4", "space_group": "Immm", "property": "relaxed structure and formation energy", "method": {"name": "r²SCAN+rVV10", "program": "dft"}, "notes": ["A learned potential took the relaxation's first steps, and DFT finished it. No distortion of lower symmetry was looked for, except any that an order of spins or orbitals brings, so the crystal may be unstable against one.", "The hull is built from a list of measured and predicted phases of these elements, in the same method. Most of those were relaxed by a learned potential and then loosely by DFT, which in a few left the potential's cell as it was.", "In our tests the cohesive energies of 22 transition metals missed by 0.4 eV per atom on average, and a compound carries its elements' errors in proportion.", "The states at the Fermi level are averaged over about 0.1 eV.", "A label such as Sr1 counts that element's sites, in the structure's order.", "Our list of phases has no other structure of this formula, so none was compared."], "values": {"formation_energy_eV_per_atom": -1.054, "energy_above_hull_meV_per_atom": 50, "cohesive_energy_eV_per_atom": 3.87, "band_gap_eV": 0.0, "states_at_fermi_level_per_eV_per_atom": 0.19, "unenhanced_sommerfeld_coefficient_mJ_per_K2_per_mol_of_atoms": 0.46, "density_g_per_cm3": 5.17, "volume_Å3_per_atom": 26.88, "magnetic_order": "none", "dimensions_of_bonding": 3, "is_polar": false, "nearest_neighbours_Å": {"As–As": 2.49, "Pd–As": 2.5, "Sr–As": 3.1}, "neighbours": {"Sr1": "8 As at 3.27 Å", "Sr2": "6 As (4 at 3.10 and 2 at 3.19 Å)", "Pd": "4 As at 2.50 Å [PdAs₄ square, angles 83 to 97°]", "As": "1 As at 2.49 Å, 1 Pd at 2.50 Å (As–As–Pd 132°) and 5 Sr (2 at 3.10, 1 at 3.19 and 2 at 3.27 Å)"}, "shortest_distances_of_other_pairs_Å": {"Sr–Pd": 3.75}, "lowest_mixture_of_other_formulas": [{"formula": "Sr3As4", "space_group": "Fdd2", "share_of_atoms": 0.583, "formation_energy_eV_per_atom": -1.163, "structure_is_from": "the Materials Project"}, {"formula": "Sr2Pd3As3", "space_group": "Immm", "share_of_atoms": 0.333, "formation_energy_eV_per_atom": -0.955, "structure_is_by_analogy": true}, {"formula": "SrAs", "space_group": "P-62m", "share_of_atoms": 0.083, "formation_energy_eV_per_atom": -1.297, "structure_is_from": "the Materials Project"}], "energy_above_that_mixture_meV_per_atom": 50}, "structure": {"cell": {"a": 4.752, "b": 5.812, "c": 15.572}, "sites": [["Sr", "2a", 0, 0, 0], ["Sr", "4j", 0.5, 0, 0.3089], ["Pd", "2c", 0.5, 0.5, 0], ["As", "8l", 0, 0.2859, 0.3801]], "relaxed_in": "r²SCAN+rVV10", "before_relaxation": {"source": "a calculated one from the Alexandria database", "space_group": "Immm", "cell": {"a": 4.795, "b": 5.874, "c": 15.775}, "sites": [["Sr", "2a", 0, 0, 0], ["Sr", "4j", 0.5, 0, 0.3088], ["Pd", "2c", 0.5, 0.5, 0], ["As", "8l", 0, 0.2841, 0.3797]]}}, "notes_on_the_results": {"notes": ["Through its 8 As, Sr1 shares faces with 2 Sr, edges with 8 Sr and 4 Pd, and corners with 8 Sr. Through its 6 As, Sr2 shares edges with 10 Sr and 2 Pd, and corners with 4 Sr (Sr–As–Sr 165°) and 2 Pd. Through its 4 As, Pd shares edges with 8 Sr, and corners with 4 Sr.", "The formation energy is relative to fcc Sr (ferromagnetic in r²SCAN+rVV10, unlike the real metal; the moments lower that metal by about 8 meV per Sr atom), fcc Pd (ferromagnetic in r²SCAN+rVV10, unlike the real metal; the moments lower that metal by about 10 meV per Pd atom) and grey As.", "The relaxed crystal is itself among the listed phases, one from Alexandria.", "No lower state came from starting with parallel or opposed spins.", "It has no gap, as the valence and conduction bands overlap, by at least 0.40 eV."], "on_the_method": {"known_error": "On compounds with a large volume per atom in our tests, it missed measured formation enthalpies by 0.06 eV per atom and volumes by 1.7% on average. Its competing phases and elements may have used any of our builds. Put on one zero, their energies agreed within 0.13 meV per atom in nine of ten, but about one magnetic run in fifty ended in another state."}}, "run_times": {"relaxation_and_ground_state": ["The learned potential PET-MAD, first guess at the structure, which DFT may not use (8 atoms): 13 s on 4 vCPUs (AMD EPYC).", "r²SCAN+rVV10 single point, 5 runs (8 atoms): from 9 s to 14 s (both of those: 240 k-points, light settings) on 4 vCPUs (AMD EPYC), summing to 54 s.", "r²SCAN+rVV10 single point, 7 runs: from 4 s (8 atoms, 480 k-points) to 16 s (16 atoms, 120 k-points, spin-polarised, light settings) on 16 vCPUs (AMD EPYC), summing to 68 s.", "r²SCAN+rVV10 relaxation (8 atoms, 200 k-points, 5 steps): 9 s on 16 vCPUs (AMD EPYC).", "r²SCAN+rVV10 single point with band energies, 2 runs (8 atoms, 240 k-points): 11 s (bands at 220 k-points) and 17 s (bands at 598 k-points) on 16 vCPUs (AMD EPYC).", "r²SCAN+rVV10 single point with band energies, 2 runs (8 atoms, 240 k-points): 13 s (bands at 17 k-points) and 16 s (bands at 33 k-points) on 4 vCPUs (AMD EPYC).", "Together these used 34 vCPU-minutes."]}}